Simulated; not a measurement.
{"formula": "Hf2Fe3Ru", "space_group": "P6_3/mmc", "property": "magnetic ground state among collinear orders", "method": {"name": "r²SCAN", "program": "dft", "known_error": "On metals of V to Ni other than oxides and halides in our tests, it told rightly whether a magnet has a net moment or is an antiferromagnet in 82 of 96, made strong magnets' net moments 14% too large on average, and gave moments to 13 of 22 that have no magnetic order. Its competing phases and elements may have used any of our builds. Put on one zero, their energies agreed within 0.13 meV per atom in nine of ten, but about one magnetic run in fifty ended in another state."}, "notes": ["The moments are spins alone, and a site's is that within a sphere whose radius is about 0.4 of its atom's shortest bond.", "The values with spin–orbit coupling rest on a further run, with no atom moved and the spins started along c. All the others leave it out.", "Moments that are too large can reverse the polarisation's sign, as they do in iron.", "r²SCAN puts the magnetic metals Cr, Fe and Co too low in energy beside many of their compounds, so one that has been made can seem unstable, most of all where that element is among its competing phases.", "In our tests r²SCAN made most magnetic metals' net moments too large, a few by over half. A weak moment can be several times too large, and even a large one may not be real."], "caution": "Some of these results are doubtful; see the notes after them.", "structure": {"cell": {"a": 4.979, "c": 8.347}, "sites": [["Hf", "4f", "1/3", "2/3", 0.0625], ["Fe", "6h", 0.8296, 0.6592, 0.25], ["Ru", "2a", 0, 0, 0]], "relaxed_in": "r²SCAN", "starting_structure": "a calculated one from the Alexandria database"}, "values": {"magnetic_order": "ferromagnetic", "kind_of_order_is_decided_in_this_method": true, "net_moment_μB_per_formula_unit": 6.16, "magnetisation_T": 0.8, "site_moments_μB": {"Hf": -0.45, "Fe": 2.53, "Ru": 0.48}, "spin_polarisation_at_fermi_level_percent": -18, "with_spin_orbit": {"sizes_of_spin_moments_μB": {"Hf": 0.44, "Fe": 2.53, "Ru": 0.48}, "net_spin_moment_μB_per_formula_unit": 6.15}, "without_it_on_the_same_k_points": {"sizes_of_spin_moments_μB": {"Hf": 0.45, "Fe": 2.53, "Ru": 0.48}, "net_spin_moment_μB_per_formula_unit": 6.14}, "list_of_orders": [{"order": "parallel spins", "energy_meV_per_magnetic_atom": 0}, {"order": "spins opposed in none of the Fe–Fe pairs at 2.43 Å, none at 2.55 Å and half at 4.42 Å", "energy_meV_per_magnetic_atom": 13.1}, {"order": "spins opposed in none of the Fe–Fe pairs at 2.43 Å, none at 2.55 Å and all at 4.42 Å", "energy_meV_per_magnetic_atom": 28}, {"order": "spins opposed in none of the Fe–Fe pairs at 2.43 Å, 2/3 at 2.55 Å and 2/3 at 4.42 Å", "energy_meV_per_magnetic_atom": 95}]}, "ground_state": {"method": "r²SCAN", "program": "dft", "energy_above_hull_meV_per_atom": 110}, "notes_on_the_results": {"notes": ["By their coarse meshes of k-points, the list's energies can be several meV off.", "The polarisation is averaged over about 0.1 eV, and is negative since it favours the minority spin.", "The opposed moments on Hf are too small to count in the order's name, and over 0.5 μB they would make it ferrimagnetic.", "This is the lowest state found from 11 collinear starts. The list's distances and energies, per Fe, are from rougher runs with fewer k-points, on the structure relaxed from parallel spins. With the two compared states relaxed and with the full k-points, the best other state lies 11.5 meV per Fe higher. The list leaves out further states, from +130 up."]}}